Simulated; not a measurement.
{"formula": "Na3Ni2FeO6", "space_group": "C2/m", "property": "altermagnetism and spin splitting", "method": {"name": "r²SCAN+U (U = 2.4 eV on Ni and 2.5 eV on Fe)", "program": "our DFT code", "known_error": "Its classing of a given order agreed with a second analysis for all 137 antiferromagnets in our tests, so it is as sure as the calculated order and structure."}, "notes": ["These values belong to the calculated collinear order, which may well not be the real one, and another order would have others.", "In the calculated order, spins are opposed in all of the Fe–Ni pairs at 2.89 Å and in none of the Ni–Ni pairs at 2.89 Å. The real crystal's pattern can be another.", "The remaining notes are on the crystal's structure and ground state.", "In our tests on oxides, the gap in r²SCAN with a U missed measured ones by 0.5 eV on average, and was about as often too wide as too narrow.", "r²SCAN+U can choose the wrong magnetic order, or give one to a crystal that really has none."], "values": {"is_altermagnet": false, "largest_spin_moment_within_a_sphere_μB": 3.97}, "structure": {"cell": {"a": 5.307, "b": 8.674, "c": 5.611, "beta": 110.15}, "sites": [["Na", "2a", 0, 0, 0], ["Na", "4g", 0, 0.3323, 0], ["Ni", "4h", 0, 0.1668, 0.5], ["Fe", "2d", 0, 0.5, 0.5], ["O", "4i", 0.2176, 0, 0.6927], ["O", "8j", 0.219, 0.3269, 0.7031]], "relaxed_in": "r²SCAN+U (U = 2.4 eV on Ni and 2.5 eV on Fe)", "starting_structure": "a calculated one from the Alexandria database"}, "ground_state": {"method": "r²SCAN+U", "program": "our DFT code", "energy_above_hull_meV_per_atom": 11, "magnetic_order": "antiferromagnetic"}, "repeats": [{"of": "an analysis of altermagnetism", "report": ["VASP calculated it again in r²SCAN+U, from its magnetic order and with no atom moved. The largest moment in an atom's sphere is 4.01 μB, where it was 3.97.", "Spin symmetry: it isn't an altermagnet, since a translation takes one spin's atoms to the other's, which makes the two spins' bands the same at every k-point. None of the orders that the ground state searched is one.", "VASP made no search of its own for magnetic orders."], "run_times": {"this_calculation": ["Our DFT code, r²SCAN+U single point, 3 runs (24 atoms, spin-polarised): from 6 s (48 k-points) to 14 s (180 k-points) on 16 vCPUs (AMD EPYC), summing to 27 s.", "Our DFT code, r²SCAN+U single point (24 atoms, 30 k-points, spin-polarised, light settings): 13 s on 4 vCPUs (AMD EPYC).", "Our DFT code, r²SCAN+U search for the lowest filling of the orbitals, 2 runs (24 atoms, 12 k-points, spin-polarised, light settings): 10 to 23 s each on 4 vCPUs (AMD EPYC)."]}}], "notes_on_the_results": {"notes": ["It isn't an altermagnet, since a translation takes one spin's atoms to the other's, which makes the two spins' bands the same at every k-point. None of the orders that were searched is one."]}}